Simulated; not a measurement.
{"formula": "La6Sn2Si", "space_group": "Amm2", "property": "relaxed structure and formation energy", "method": {"name": "r²SCAN", "program": "dft", "known_error": "On alloys and other crystals with few anions or none in our tests, it missed measured formation enthalpies by 0.05 eV per atom and volumes by 1.5% on average. Its competing phases and elements may have used one too. Put on one zero, their energies agreed within 0.13 meV per atom in nine of ten, but about one magnetic run in fifty ended in another state."}, "notes": ["DFT took every step of the relaxation. No distortion of lower symmetry was looked for, except any that an order of spins or orbitals brings, so the crystal may be unstable against one.", "The values with spin–orbit coupling rest on a further run, with no atom moved and the spins started along c. All the others leave it out.", "The hull is built from a list of measured and predicted phases of these elements, in the same method. Most of those were relaxed by a learned potential and then loosely by DFT, which in a few left the potential's cell as it was.", "The states at the Fermi level are averaged over about 0.1 eV.", "A label such as La1 counts that element's sites, in the structure's order.", "The formation energy is relative to double hcp La, grey Sn and diamond Si.", "r²SCAN puts grey tin, the reference for Sn, about 0.1 eV per atom too far below white tin, the metal (against the real difference in Mehl et al., arXiv:2010.07168). So a metal's formation energy can be about 0.1 eV too high for each Sn atom, as our fit to measured intermetallics also finds, with a wide scatter. That changes its energy above the hull only where elemental Sn is a competing phase."], "caution": "Some of these results are doubtful; see the notes after them.", "structure": {"cell": {"a": 4.535, "b": 14.713, "c": 8.687}, "sites": [["La", "2a", 0, 0, 0], ["La", "2b", 0.5, 0, 0.2673], ["La", "4d", 0, 0.1052, 0.5867], ["La", "4e", 0.5, 0.2007, 0.9264], ["Sn", "4d", 0, 0.1816, 0.2185], ["Si", "2b", 0.5, 0, 0.7614]], "relaxed_in": "r²SCAN", "before_relaxation": {"source": "a calculated one from the Alexandria database", "space_group": "Amm2", "cell": {"a": 4.514, "b": 14.643, "c": 8.659}, "sites": [["La", "2a", 0, 0, 0], ["La", "2b", 0.5, 0, 0.2782], ["La", "4d", 0, 0.1067, 0.5945], ["La", "4e", 0.5, 0.2001, 0.9312], ["Sn", "4d", 0, 0.1798, 0.2261], ["Si", "2b", 0.5, 0, 0.7622]]}}, "values": {"formation_energy_eV_per_atom": -0.686, "energy_above_hull_meV_per_atom": 40, "cohesive_energy_eV_per_atom": 4.55, "band_gap_eV": 0.0, "states_at_fermi_level_per_eV_per_atom": 0.71, "unenhanced_sommerfeld_coefficient_mJ_per_K2_per_mol_of_atoms": 1.67, "density_g_per_cm3": 6.3, "volume_Å3_per_atom": 32.2, "magnetic_order": "ferromagnetic", "kind_of_order_is_decided_in_this_method": false, "net_moment_μB_per_formula_unit": 0.88, "formation_energy_with_spin_orbit_eV_per_atom": -0.688, "band_gap_with_spin_orbit_eV": 0.0, "states_at_fermi_level_with_spin_orbit_per_eV_per_atom": 0.69, "dimensions_of_bonding": 3, "is_polar": true, "nearest_neighbours_Å": {"La–Si": 3.07, "La–La": 3.1, "La–Sn": 3.28}, "neighbours": {"La1": "2 Si at 3.07 Å, 8 La (2 at 3.25, 4 at 3.78 and 2 at 3.91 Å) and 2 Sn at 3.28 Å", "La2": "6 La (2 at 3.25 and 4 at 3.90 Å) and 4 Sn at 3.53 Å", "La3": "8 La (1 at 3.10 and 7 at 3.90 to 3.98 Å), 2 Si at 3.14 Å and 2 Sn at 3.34 and 3.39 Å", "La4": "1 Si at 3.28 Å, 4 Sn (2 at 3.38 and 2 at 3.41 Å) and 6 La (2 at 3.78, 2 at 3.90 and 2 at 3.98 Å)", "Sn": "9 La at 3.28 to 3.53 Å", "Si": "8 La (2 at 3.07, 4 at 3.14 and 2 at 3.28 Å)"}, "lowest_mixture_of_other_formulas": [{"formula": "La5Sn2Si", "space_group": "Pnma", "share_of_atoms": 0.889, "formation_energy_eV_per_atom": -0.807, "structure_is_by_analogy": true}, {"formula": "La", "share_of_atoms": 0.111}], "energy_above_that_mixture_meV_per_atom": 31, "lower_form_from_a_second_start": {"space_group": "P-62m", "cell": {"a": 8.715, "c": 4.569}, "sites": [["La", "3f", 0.2472, 0, 0], ["La", "3g", 0.5975, 0, 0.5], ["Sn", "2c", "1/3", "2/3", 0], ["Si", "1b", 0, 0, 0.5]]}}, "notes_on_the_results": {"notes": ["Started from a learned potential's guess instead, DFT relaxes the crystal into another form, with space group P-62m and 33.39 Å³ per atom, which is 40 meV per atom lower. That form is ferromagnetic, with moments of up to 0.49 μB within atomic spheres.", "Neighbours in that form: La1 has 2 Si at 3.14 Å, 2 Sn at 3.34 Å and 8 La (2 at 3.73, 2 at 3.81 and 4 at 3.82 Å). La2 has 4 Sn at 3.50 Å, 1 Si at 3.51 Å and 6 La (2 at 3.81 and 4 at 3.82 Å). Sn has 9 La (3 at 3.34 and 6 at 3.50 Å). Si has 9 La (6 at 3.14 and 3 at 3.51 Å) [tricapped trigonal prism].", "The other values and the later notes are of the crystal, and not of that form.", "The crystal lies 40 meV per atom above another structure of this formula, one from Alexandria in space group P-62m. That structure has a formation energy of −0.726 eV per atom and 33.4 Å³ per atom, and is listed with 9 atoms in its primitive cell. On its own mesh of k-points, that structure's gap is zero in r²SCAN.", "The magnetic order is undecided, since a rougher run with opposed spins, which are slight within the atomic spheres, ended near or below parallel spins and wasn't followed up. DFT often gives a metal weak moments that the real one lacks, so this one's may not be real."]}, "run_times": {"relaxation_and_ground_state": ["The learned potential PET-MAD, first guess at the structure, which DFT may not use (9 atoms): 10 s on 4 vCPUs (AMD EPYC).", "r²SCAN single point, 10 runs (9 atoms): from 17 s (150 k-points, light settings) to 77 s (150 k-points, spin-polarised, light settings) on 4 vCPUs (AMD EPYC), summing to 8.3 min.", "r²SCAN single point, 11 runs (spin-polarised): from 31 s (9 atoms, 320 k-points, light settings) to 3.0 min (18 atoms, 90 k-points, light settings) on 16 vCPUs (AMD EPYC), summing to 13 min.", "r²SCAN relaxation, 10 runs: from 14 s (9 atoms, 144 k-points, 4 steps) to 2.7 min (18 atoms, 72 k-points, spin-polarised, 5 steps) on 16 vCPUs (AMD EPYC), summing to 11 min.", "r²SCAN relaxation (9 atoms, 48 k-points, 5 steps): 34 s on 4 vCPUs (AMD EPYC).", "r²SCAN single point, 2 runs (9 atoms, spin-polarised): 3.7 min (32 k-points) and 9.2 min (150 k-points, light settings) on 4 vCPUs (AMD EPYC).", "r²SCAN single point (9 atoms, 150 k-points, spin-polarised, light settings): 3.3 min on 16 vCPUs (AMD EPYC).", "r²SCAN single point with band energies (9 atoms, 324 k-points, bands at 139 k-points, spin-polarised): 1.9 min on 16 vCPUs (AMD EPYC).", "r²SCAN single point with density of states (9 atoms, 64 k-points, 512-point k-mesh for the density of states, spin-polarised): 51 s on 16 vCPUs (AMD EPYC).", "r²SCAN+SOC single point with density of states (9 atoms, 64 k-points, 512-point k-mesh for the density of states): 3.3 min on 16 vCPUs (AMD EPYC).", "Together these used 11 vCPU-hours."]}}